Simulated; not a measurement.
{"formula": "Y7Au2Se2", "space_group": "Imm2", "property": "Bader charges", "method": {"name": "r²SCAN, with Bader's analysis of the density", "program": "our DFT code", "known_error": "In our tests on over 100 crystals, our DFT code's and VASP's mean charges of an element differed by 0.01 e in the median, and by about 0.3 e at most, in perchlorates, where our DFT code's match a calculation with all the electrons."}, "notes": ["Sites are numbered by element in the order of the structure's list, and are given only where an element's atoms differ by 0.05 e or more.", "A Bader charge is not an oxidation state: in a salt it's usually smaller, and in an alloy it also counts how the atoms share the space.", "Our own script averages the atoms' charges, and gives any maximum of the density on a bond between two like atoms of a non-metal or metalloid to those atoms.", "Electrons between the atoms, as in an electride, count as an atom's unless the density has a maximum there.", "The values leave out spin–orbit coupling."], "caution": "The crystal's structure or ground state is in some doubt; see the notes after the results.", "structure": {"cell": {"a": 3.969, "b": 15.224, "c": 9.593}, "sites": [["Y", "2a", 0, 0, 0], ["Y", "4d", 0, 0.1172, 0.4054], ["Y", "4d", 0, 0.3165, 0.6122], ["Y", "4d", 0, 0.367, 0.2481], ["Au", "4d", 0, 0.2393, 0.9092], ["Se", "2a", 0, 0, 0.6563], ["Se", "2b", 0, 0.5, 0.7522]], "relaxed_in": "r²SCAN", "starting_structure": "a calculated one, made by putting other elements into a structure from the Materials Project or the Crystallography Open Database and relaxing it with the learned potential PET-OMat"}, "values": {"mean_charges_e": {"Y": 1.31, "Au": -2.9, "Se": -1.69}, "charges_of_unlike_sites_e": {"Y1": 1.0, "Y2": 1.44, "Y3": 1.32, "Y4": 1.34}, "mean_basin_volumes_Å3": {"Y": 20.4, "Au": 40.4, "Se": 33.2}}, "ground_state": {"method": "r²SCAN", "program": "our DFT code", "energy_above_hull_meV_per_atom": 37, "magnetic_order": "ferromagnetic", "kind_of_order_is_decided_in_this_method": false}, "notes_on_the_results": {"notes": ["The remaining notes are on the crystal's structure and ground state.", "The magnetic order is undecided, since the lowest states are too close to rank with confidence. DFT often gives a metal weak moments that the real one lacks, so this one's may not be real."]}, "run_times": {"this_property": ["Our DFT code, r²SCAN single point with Bader charges (11 atoms, 320 k-points, spin-polarised): 84 s on 16 vCPUs (AMD EPYC)."]}}